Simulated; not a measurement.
{"formula": "KNdSiS4", "space_group": "P2_1", "property": "second-order optical susceptibility", "method": {"name": "r²SCAN perturbation theory to third order, for the electrons at low frequency with the ions held, on the structure from r²SCAN+rVV10", "program": "Our DFT code, with our own scripts for the figures over directions", "known_error": "In our tests on 17 crystals with gaps over 1.5 eV in r²SCAN, a main entry was typically 15% from the one measured with infrared light and at worst 3 times it, in NaNO₂, and small entries were far rougher."}, "notes": ["The response has local fields but no excitons, and keeps r²SCAN's own gap, which is about 3.0 eV on its k-mesh, though a mesh can miss the band edges.", "d is half of χ⁽²⁾, in Voigt's notation with x along a, y along b and z normal to both. Symmetry, and Kleinman's at low frequency, gives the entries that aren't listed, and all change sign in the inverted crystal.", "A powder's d is Kurtz and Perry's root mean square over orientations, which ignores phase matching. The largest d is a size, without its sign.", "Miller's ratio is the powder's d over the cube of the mean linear susceptibility.", "The tests that give the known error had no compound of Nd.", "The remaining notes are on the crystal's structure and ground state.", "Nd is calculated as trivalent, with its 4f electrons held in the core, so their moment and levels are left out. Its PAW file is pslibrary's, regenerated with an added f projector that was set by agreement with VASP.", "The gap in r²SCAN+rVV10 is usually too narrow, but the 4f levels that are left out, above all Pr's and Tb's, can really lie inside a wide gap, and make the real one narrower still."], "caution": "Some of these results are doubtful; see the notes after them.", "structure": {"cell": {"a": 6.491, "b": 6.612, "c": 8.554, "beta": 107.76}, "sites": [["K", "2a", 0.2244, 0, 0.433], ["Nd", "2a", 0.2708, 0.0147, 0.9488], ["Si", "2a", 0.2849, 0.487, 0.1857], ["S", "2a", 0.0904, 0.4865, 0.3411], ["S", "2a", 0.0971, 0.4497, 0.9353], ["S", "2a", 0.4817, 0.7502, 0.2187], ["S", "2a", 0.4829, 0.75, 0.7674]], "relaxed_in": "r²SCAN+rVV10", "starting_structure": "a calculated one from the Open Quantum Materials Database"}, "values": {"powder_d_pm_per_V": 1.75, "largest_d_with_pump_and_harmonic_polarised_alike_pm_per_V": 2.77, "light_polarised_for_that_d": "along b", "d_pm_per_V": {"d22": 2.77, "d16": -1.79, "d23": -1.51, "d14": 0.51}, "refractive_indices_for_light_polarised": {"at θ = 3° from z and φ = 0° from x": 1.94, "along b": 2.142, "at θ = 87° from z and φ = 180° from x": 2.198}, "miller_ratio_pm_per_V": 0.045}, "ground_state": {"method": "r²SCAN+rVV10", "program": "our DFT code", "energy_above_hull_meV_per_atom": 0, "magnetic_order_without_4f_moments": "none"}, "notes_on_the_results": {"notes": ["The k-points, the basis and the real-space grids leave an error of up to about 26% of the largest entry of χ⁽²⁾. That is the program's own bound, whose part from the k-points was 2 to 25 times the true error in our tests."]}, "run_times": {"this_property": ["Our DFT code, r²SCAN DFPT Raman tensors and χ⁽²⁾ with their ground state, 2 runs (14 atoms, 4×4×4 k-mesh for the field's response in a reduced basis): 8.2 min (18 k-points) and 8.9 min (48 k-points) on 16 vCPUs (Intel Xeon)."]}}